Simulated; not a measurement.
{"formula": "Nb5IrPt4", "space_group": "P4/mmm", "property": "relaxed structure and formation energy", "method": {"name": "r²SCAN", "program": "dft", "known_error": "On alloys and other crystals with few anions or none in our tests, it missed measured formation enthalpies by 0.05 eV per atom and volumes by 1.5% on average. Its competing phases and elements may have used any of our builds. Put on one zero, their energies agreed within 0.13 meV per atom in nine of ten, but about one magnetic run in fifty ended in another state."}, "notes": ["A learned potential took the relaxation's first steps, and DFT finished it. No distortion of lower symmetry was looked for, except any that an order of spins or orbitals brings, so the crystal may be unstable against one.", "The values with spin–orbit coupling rest on a further run, with no atom moved. All the others leave it out.", "The hull is built from a list of measured and predicted phases of these elements, in the same method. Most of those were relaxed by a learned potential and then loosely by DFT, which in a few left the potential's cell as it was.", "In our tests the cohesive energies of 22 transition metals missed by 0.4 eV per atom on average, and a compound carries its elements' errors in proportion.", "The states at the Fermi level are averaged over about 0.1 eV.", "A label such as Nb1 counts that element's sites, in the structure's order.", "The formation energy is relative to bcc Nb, fcc Ir and fcc Pt.", "Our list of phases has no other structure of this formula, so none was compared."], "structure": {"cell": {"a": 2.814, "c": 20.329}, "sites": [["Nb", "1a", 0, 0, 0], ["Nb", "2g", 0, 0, 0.2017], ["Nb", "2g", 0, 0, 0.4044], ["Ir", "1d", 0.5, 0.5, 0.5], ["Pt", "2h", 0.5, 0.5, 0.1007], ["Pt", "2h", 0.5, 0.5, 0.3015]], "relaxed_in": "r²SCAN", "before_relaxation": {"source": "a calculated one from the Alexandria database", "space_group": "P4/mmm", "cell": {"a": 2.832, "c": 20.47}, "sites": [["Nb", "1a", 0, 0, 0], ["Nb", "2g", 0, 0, 0.2017], ["Nb", "2g", 0, 0, 0.4041], ["Ir", "1d", 0.5, 0.5, 0.5], ["Pt", "2h", 0.5, 0.5, 0.1006], ["Pt", "2h", 0.5, 0.5, 0.3012]]}}, "values": {"formation_energy_eV_per_atom": -0.691, "energy_above_hull_meV_per_atom": 0, "cohesive_energy_eV_per_atom": 6.89, "band_gap_eV": 0.0, "states_at_fermi_level_per_eV_per_atom": 0.59, "unenhanced_sommerfeld_coefficient_mJ_per_K2_per_mol_of_atoms": 1.4, "density_g_per_cm3": 14.82, "volume_Å3_per_atom": 16.1, "magnetic_order": "none", "formation_energy_with_spin_orbit_eV_per_atom": -0.686, "band_gap_with_spin_orbit_eV": 0.0, "states_at_fermi_level_with_spin_orbit_per_eV_per_atom": 0.59, "dimensions_of_bonding": 3, "is_polar": false, "nearest_neighbours_Å": {"Nb–Ir": 2.78, "Nb–Nb": 2.81, "Pt–Pt": 2.81}, "neighbours": {"Nb1": "4 Nb at 2.81 Å and 8 Pt at 2.86 Å [cuboctahedron]", "Nb2": "4 Nb at 2.81 Å and 8 Pt (4 at 2.84 and 4 at 2.86 Å) [cuboctahedron]", "Nb3": "4 Ir at 2.78 Å, 4 Nb at 2.81 Å and 4 Pt at 2.89 Å [cuboctahedron]", "Ir": "8 Nb at 2.78 Å and 4 Ir at 2.81 Å [cuboctahedron]", "Pt1": "4 Pt at 2.81 Å and 8 Nb at 2.86 Å [cuboctahedron]", "Pt2": "4 Pt at 2.81 Å and 8 Nb (4 at 2.84 and 4 at 2.89 Å) [cuboctahedron]"}, "lowest_mixture_of_other_formulas": [{"formula": "NbPt", "space_group": "P4/mmm", "share_of_atoms": 0.8, "formation_energy_eV_per_atom": -0.71, "structure_is_by_analogy": true}, {"formula": "NbIr", "space_group": "Cmcm", "share_of_atoms": 0.2, "formation_energy_eV_per_atom": -0.59}], "energy_above_that_mixture_meV_per_atom": -5}, "notes_on_the_results": {"notes": ["No lower state came from starting with parallel or opposed spins."]}, "run_times": {"relaxation_and_ground_state": ["The learned potential PET-MAD, first guess at the structure, which DFT may not use (10 atoms): 10 s on 4 vCPUs (AMD EPYC).", "r²SCAN single point, 10 runs: from 9 s (10 atoms, 324 k-points, light settings) to 36 s (20 atoms, 98 k-points, spin-polarised, light settings) on 4 vCPUs (AMD EPYC), summing to 2.9 min.", "r²SCAN single point, 3 runs (20 atoms, spin-polarised, light settings): from 11 s (121 k-points) to 19 s (162 k-points) on 16 vCPUs (AMD EPYC), summing to 44 s.", "r²SCAN relaxation (10 atoms, 242 k-points, 5 steps): 24 s on 4 vCPUs (AMD EPYC).", "r²SCAN single point with band energies (10 atoms, 288 k-points, bands at 155 k-points): 12 s on 16 vCPUs (AMD EPYC).", "r²SCAN single point with density of states (10 atoms, 100 k-points, 800-point k-mesh for the density of states): 22 s on 4 vCPUs (AMD EPYC).", "r²SCAN+SOC single point with density of states (10 atoms, 100 k-points, 800-point k-mesh for the density of states): 20 s on 16 vCPUs (AMD EPYC).", "Together these used 36 vCPU-minutes."]}}